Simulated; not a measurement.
{"formula": "ErRh3B", "space_group": "Pm-3m", "property": "pair of antisites", "of": {"defect": "B and Er on each other's sites", "ends_as": "another defect, in which an exchanged atom lies far from the site that it was given", "charge": 0}, "method": {"name": "r²SCAN supercell, relaxed in a fixed cell", "program": "our DFT code", "known_error": "It wasn't checked against measurement; in our tests larger cells changed it by up to 0.52 eV, and may change it by more where the two atoms aren't neighbours or leave their sites."}, "notes": ["Two nearby atoms of unlike elements, from among B, Er and Rh, were exchanged in a ferromagnetic supercell of 50 atoms that repeats every 9.3 Å, and all atoms were relaxed in the fixed cell.", "The remaining notes are on the crystal's structure and ground state.", "Er is calculated as trivalent, with its 4f electrons held in the core, so their moment and levels are left out. Its PAW file is pslibrary's, regenerated with an added f projector that was set by agreement with VASP."], "caution": "Some of these results are doubtful; see the notes after them.", "values": {"energy_to_exchange_two_nearby_atoms_eV": 5.36}, "structure": {"cell": {"a": 4.152}, "sites": [["Er", "1a", 0, 0, 0], ["Rh", "3c", 0, 0.5, 0.5], ["B", "1b", 0.5, 0.5, 0.5]], "relaxed_in": "r²SCAN", "starting_structure": "a measured one from the Crystallography Open Database"}, "ground_state": {"method": "r²SCAN", "program": "our DFT code", "energy_above_hull_meV_per_atom": 0, "magnetic_order_without_4f_moments": "ferromagnetic", "kind_of_order_is_decided_in_this_method": false}, "notes_on_the_results": {"notes": ["The cheapest pair that stays exchanged is B–Er (3.60 Å), whose exchange takes 5.36 eV.", "The exchanged Er ends 1.8 Å and the exchanged B ends 1.6 Å from the site that it was given, so the energy is that of what the swap turns into, and not of a plain pair of antisites. The distances that shorten by 0.4 Å or more, to under 3.6 Å, are 2 Er–Er from 3.60 to 3.12 Å, 1 B–Rh from 2.94 to 1.95 Å, 1 B–Er from 4.15 to 2.48 Å, 2 Er–Rh from 4.64 to 3.03 Å, 4 B–Rh from 2.94 to 2.07 Å, 1 Rh–Rh from 4.15 to 2.67 Å and 15 more, which may include new bonds. In all, 1 B, 1 Rh and 1 Er move by 1.6 to 2.8 Å.", "It has a net moment of 4.47 μB.", "A learned potential (PET-OMat) gave DFT its first guesses. It also pushed the atoms around this pair to look for other minima, and the lowest that it reached in that way led DFT to a higher form. Also relaxed: B–Er (3.60 Å) from a pushed guess, 0.07 eV higher; Er–Rh (2.94 Å), 0.23 eV higher. Part of that comparison is only on the relaxation's coarser k-points. B–Rh (2.08 Å) and B–Rh (4.64 Å) don't count, since on relaxing one of the two atoms goes back to its own site, or to another site of its element, or a like atom takes the site that it left. But the exchange of B–Rh (4.64 Å) then leaves another defect, with an atom of B 2.9 Å from the nearest B site. That takes only about 3.7 eV, on the relaxation's k-points and with no further check, so the crystal may disorder more easily than its swap suggests.", "The remaining notes are on the crystal's structure and ground state.", "The magnetic order is undecided, since the lowest states are too close to rank with confidence. DFT often gives a metal weak moments, outside its 4f shells, that the real one lacks, so this one's may not be real. In the real crystal, ordered 4f spins can induce such weak moments, and set their order."]}, "run_times": {"this_property": ["The learned potential PET-OMat, relaxations of a supercell with an antisite pair, 2 runs (50 atoms): 46 s (3 defect positions) and 84 s (1 defect position) on 16 vCPUs (AMD EPYC).", "Our DFT code, r²SCAN relaxation in a fixed cell, 8 runs (50 atoms, 3×3×3 k-mesh, spin-polarised): from 2.5 min (5 steps) to 10 min (16 steps) on 16 vCPUs (AMD EPYC), summing to 35 min.", "Our DFT code, r²SCAN single point, 13 runs (spin-polarised): from 80 s (50 atoms, 3×3×3 k-mesh) to 14 min (50 atoms, 240 k-points) on 16 vCPUs (AMD EPYC), summing to 51 min.", "Our DFT code, r²SCAN single point (5 atoms, 270 k-points, spin-polarised): 21 s on 4 vCPUs (AMD EPYC).", "Together these used 24 vCPU-hours.", "Its runs, timed or not, include those on the perfect crystal."]}}